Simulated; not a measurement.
{"formula": "Tl2Ti(IO3)6", "space_group": "R-3", "property": "Bader charges", "method": {"name": "r²SCAN, with Bader's analysis of the density", "program": "our DFT code", "known_error": "In our tests on over 100 crystals, our DFT code's and VASP's mean charges of an element differed by 0.01 e in the median, and by about 0.3 e at most, in perchlorates, where our DFT code's match a calculation with all the electrons."}, "notes": ["Sites are numbered by element in the order of the structure's list, and are given only where an element's atoms differ by 0.05 e or more.", "A Bader charge is not an oxidation state: in a salt it's usually smaller, and in an alloy it also counts how the atoms share the space.", "Our own script averages the atoms' charges, and gives any maximum of the density on a bond between two like atoms of a non-metal or metalloid to those atoms.", "The values leave out spin–orbit coupling.", "The remaining notes are on the crystal's structure and ground state.", "The gap in r²SCAN is typically 20 to 30% too narrow, by our tests."], "structure": {"cell": {"a": 11.468, "c": 11.441}, "sites": [["Tl", "6c", 0, 0, 0.3317], ["Ti", "3a", 0, 0, 0], ["I", "18f", 0.019, 0.4035, 0.7765], ["O", "18f", 0.0449, 0.5728, 0.361], ["O", "18f", 0.0571, 0.1542, 0.104], ["O", "18f", 0.0626, 0.5402, 0.1221]], "relaxed_in": "r²SCAN", "starting_structure": "a measured one from the Crystallography Open Database"}, "values": {"mean_charges_e": {"Tl": 0.86, "Ti": 2.4, "I": 2.71, "O": -1.13}, "charges_of_unlike_sites_e": {"O1": -1.13, "O2": -1.16, "O3": -1.11}, "mean_basin_volumes_Å3": {"Tl": 28.1, "Ti": 6.9, "I": 16.5, "O": 15.1}}, "ground_state": {"method": "r²SCAN", "program": "our DFT code", "energy_above_hull_meV_per_atom": 0, "magnetic_order": "none"}, "run_times": {"this_property": ["Our DFT code, r²SCAN single point with Bader charges (27 atoms, 100 k-points): 17 s on 16 vCPUs (AMD EPYC)."]}}